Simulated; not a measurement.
{"formula": "CoSbS3", "space_group": "Pnma", "property": "band gap under pressure", "method": {"name": "r²SCAN, from cells of slightly less and more volume with the shape and atoms relaxed, at 0 K", "program": "dft", "known_error": "In our tests of r²SCAN on nine mostly stiff crystals without moments, the gap's dE/d ln V was on average 1.0 eV from the measured one and its dE/dP 7 meV per GPa, though a soft crystal's error per GPa can be many times that."}, "notes": ["The slopes leave out spin–orbit coupling, which can change them."], "caution": "The crystal's structure or ground state is in some doubt; see the notes after the results.", "values": {"gap_slope_with_pressure_meV_per_GPa": -54.2, "gap_slope_with_log_volume_eV": 2.46, "least_direct_gap_slope_with_log_volume_eV": 2.26, "hydrostatic_bulk_modulus_GPa": 45.5}, "structure": {"cell": {"a": 8.502, "b": 3.537, "c": 12.551}, "sites": [["Co", "4c", 0.1565, 0.25, 0.0463], ["Sb", "4c", 0.0191, 0.25, 0.6653], ["S", "4c", 0.1831, 0.25, 0.4925], ["S", "4c", 0.2813, 0.25, 0.2067], ["S", "4c", 0.4991, 0.25, 0.5969]], "relaxed_in": "r²SCAN", "starting_structure": "a calculated one from the Alexandria database"}, "ground_state": {"method": "r²SCAN", "program": "dft", "energy_above_hull_meV_per_atom": 36, "band_gap_eV": 0.47, "band_gap_with_spin_orbit_eV": 0.46, "magnetic_order": "none"}, "notes_on_the_results": {"notes": ["With 2% less and more volume (steps of 0.02 in ln V), and the shape and atoms relaxed, the pressure changes by +1.00 and −0.82 GPa, which is a bulk modulus of 45.5 GPa. Each 1% of volume changes a by 0.45%, b by 0.10% and c by 0.44%.", "The r²SCAN gap changes by −50 meV when squeezed and by +48 meV when stretched, so dE/d ln V is 2.46 eV and dE/dP is −54.2 meV per GPa.", "The least direct gap changes by −48 meV when squeezed and by +43 meV when stretched, so its dE/d ln V is 2.26 eV and its dE/dP is −49.8 meV per GPa.", "The remaining notes are on the crystal's structure and ground state.", "In r²SCAN, a gap as narrow as this crystal's is often half the real one, or less."]}, "run_times": {"this_property": ["r²SCAN relaxation in a fixed cell, 8 runs (20 atoms, 165 k-points): from 12 s (1 step) to 31 s (5 steps) on 16 vCPUs (AMD EPYC), summing to 3.0 min.", "r²SCAN single point with band energies, 3 runs (20 atoms, 60 k-points, bands at 28 k-points): 7 to 12 s each on 16 vCPUs (AMD EPYC), summing to 30 s.", "Together these used 57 vCPU-minutes."]}}